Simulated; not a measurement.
{"subject": "Diffusion of one Al adatom on bare monoclinic ZrO₂(-111)", "series": ["Adatoms on bare monoclinic ZrO₂(-111), in which the adatom changes", "Al adatoms on bare faces of compounds and semiconductors, in which the substrate changes"], "substrate": "The cell has Zr₃₆O₇₂ and one adatom, in 11.97 × 12.18 Å at 114°, and is 24.3 Å high. The slab was cut from the bulk crystal, with 3 trilayers, of which the lowest is held. Its back is bare. Its lattice constants are r²SCAN+rVV10's. The clean slab was relaxed in each semilocal method, also from one random shake, which found nothing lower by over 0.02 eV.", "method": {"r²SCAN+rVV10": "Plane-wave PAW in the DFT code, with a cutoff of 570 eV (the middle of a smooth one), 2 × 2 k-points centred on Γ, Gaussian smearing of 0.01 eV extrapolated to zero, and a dipole correction. Spin is collinear, with a free moment. Each site and saddle is converged to 0.03 eV/Å on DFT's own forces, and each saddle's DFT curvature along its path is negative or nearly zero, unless a doubt says otherwise. Forces had an SCF tolerance of 1e-6 eV an atom, which is looser than the default. Each energy had the default, and the program's search for lower electronic states.", "rev-vdW-DF2": "Converged in the same way in the same cell, with a cutoff of 510 eV. Its points began at r²SCAN+rVV10's, and it had no search of its own for other sites or paths.", "PBEsol": "Converged in the same way in the same cell, with a cutoff of 510 eV. Its points began at r²SCAN+rVV10's, and it had no search of its own for other sites or paths.", "HSE06+D3(BJ)": "Single points on r²SCAN+rVV10's structures, at 510 eV, with the search for lower electronic states. D3 has its published weights, under which its coefficients can jump along a path, so the barriers are HSE06's without it. Only each route's highest saddle was repeated.", "search": "The learned potential PET-MAD-S v1.6.0, corrected to this case's 167 r²SCAN+rVV10 points, proposed the structures. From 30 unlike places it found 11 sites and traced 22 paths between sites. Exchange with the surface's atoms isn't covered. Every energy here is DFT's, but which sites a saddle joins, and the stability of each point in other directions, rest on that corrected potential. Further rounds let routes stop at minima beneath the surface that lie above the lowest site, but DFT converged no lower route, so the sites and routes are the earlier rounds'.", "left_out": "The energies have no zero-point or thermal part, and no spin–orbit coupling. The cell is neutral, and the surface has no defects but those named."}, "known_errors": ["Against 87 measured barriers on flat faces, mostly of metals, r²SCAN+rVV10's median error is 26% (0.08 eV), more often too high than too low, which misses our mark of 20%. Between cases that share an adatom or a substrate and differ by over 0.1 eV, it has the right order in 169 of 186 pairs, with a mean error of 47% of the mean difference. The measurements have errors too, and those of different laboratories sometimes differ severalfold. Only 9 of them aren't on metals (Ge(001), Si(001), TiO2(110), graphene), and there the median error is 31% (0.09 eV), or 26% in PBEsol.", "Against 26 measured adsorption energies of metal atoms, nearly all on metals, r²SCAN+rVV10's median error is 26% (0.53 eV; always guessing the measured median gives 15%), and it binds too strongly in 21. That misses our mark of 10%.", "A harder search from other starts, begun on another potential, was made for 19 random cases of this sort (4 slower ones, on the less symmetric faces above all, had not ended, and may do worse). It changed 1 of 18 barriers by over 0.03 eV (+0.12 eV), and 3 more had a value in only one of the searches. Rearranged structures are only met by chance, and it met one over 0.1 eV below the usual search's lowest in 4 of those cases. In one its lowest site was 0.1 eV (3%) lower.", "Thicker or wider slabs of this sort weren't tried with an adatom."], "meanings": "An adsorption energy is from the clean slab and the free atom, and is negative where the atom binds. A barrier for hopping is the highest saddle on the lowest route that was found from the adatom's lowest site to a copy of it, less that site's energy. A structure counts as rearranged, and not as a site, if an atom of the slab has left its place, or if the adatom lies over 2 Å below where it would touch the slab from above (by covalent radii).", "energies_eV": {"barrier for hopping, in the easiest direction": {"r²SCAN+rVV10": 0.907, "rev-vdW-DF2": 0.814, "PBEsol": 0.909, "HSE06": 0.953}, "barrier for hopping, in any other direction": {"r²SCAN+rVV10": 1.055, "rev-vdW-DF2": 0.954, "PBEsol": 1.13, "HSE06": 1.1}, "adsorption energy": {"r²SCAN+rVV10": -2.58, "rev-vdW-DF2": -2.328, "PBEsol": -2.599, "HSE06+D3(BJ)": -2.607}}, "agreement_between_methods": ["The barrier for hopping spans 0.139 eV among these 4 methods, or 16% of their mean size.", "The adsorption energy spans 0.279 eV among these 4 methods, or 11% of their mean size.", "They agree on the sign of each energy that more than one of them gives."], "rates_per_second": {"about": "At 25, 100, 250 and 400 °C, for crossing one copy of that saddle from the site that its barrier counts from, by transition-state theory with no tunnelling or recrossing. Every method takes r²SCAN+rVV10's prefactors, which treat the adatom alone, on a held slab, as a quantum harmonic oscillator. The prefactors haven't been checked against measurements, and an error of 0.1 eV in a barrier changes a rate 49-fold at 25 °C and 5.6-fold at 400 °C.", "hopping, in the easiest direction": {"prefactor": "1.4e13, 1.3e13, 1.3e13, 1.2e13 (from vibrations of 6.1, 8.4 and 10.8 THz at the site, and 6.2 and 7.4 THz across the saddle)", "r²SCAN+rVV10": "6.5e-3, 7.5e0, 2.3e4, 2.0e6", "rev-vdW-DF2": "2.4e-1, 1.3e2, 1.8e5, 1.0e7", "PBEsol": "6.0e-3, 7.0e0, 2.2e4, 2.0e6", "HSE06": "1.1e-3, 1.8e0, 8.4e3, 9.1e5", "fastest_over_slowest": "2.2e2, 75, 22, 11"}, "hopping, in any other direction": {"prefactor": "1.5e13, 1.4e13, 1.4e13, 1.4e13 (from vibrations of 6.1, 8.4 and 10.8 THz at the site, and 4.4 and 9.6 THz across the saddle)", "r²SCAN+rVV10": "2.2e-5, 8.1e-2, 9.4e2, 1.7e5", "rev-vdW-DF2": "1.1e-3, 1.9e0, 8.9e3, 9.7e5", "PBEsol": "1.2e-6, 7.8e-3, 1.8e2, 4.7e4", "HSE06": "3.8e-6, 2.0e-2, 3.5e2, 7.9e4", "fastest_over_slowest": "9.4e2, 2.4e2, 50, 21"}}, "routes_in_r²SCAN+rVV10": {"barrier for hopping, in the easiest direction": "On the corrected potential the route has 9 moves, of 0.4, 0.9, 0.8, 1.9, 1.2, 0.7, 2.3, 1.4 and 0.4 Å, and advances by (-0.7, -7.4) Å.", "barrier for hopping, in any other direction": "On the corrected potential the route has 10 moves, of 0.4, 0.9, 0.8, 1.9, 1.6, 1.5, 1.4, 2.6, 1.4 and 0.4 Å, and advances by (-6.3, -3.7) Å."}, "sites_and_saddles_in_r²SCAN+rVV10": {"lowest site": {"nearest_neighbours_A": "2 O at 1.89, 1 Zr at 2.88, 1 O at 2.96, 1 Zr at 2.96", "height_over_the_clean_slab's_outermost_atom_A": 0.8, "most_displaced_atom_of_the_slab": "O, by 1.04 Å, with its neighbours 1 Al at 1.89, 1 Zr at 2.11, 1 Zr at 2.17 Å", "adatom's_Bader_charge_e": 0.94, "adatom's_Hirshfeld_moment_muB": 0.41, "cell's_moment_muB": 1.0, "highest_filled_and_lowest_empty_level_at_the_sampled_k_points_from_the_vacuum_eV": {"r²SCAN+rVV10": [-3.54, -3.13], "HSE06+D3(BJ)": [-3.67, -2.79]}, "atoms_around_the_adatom_A": "Al 0.00 0.00 0.00; O -1.32 1.10 -0.77; O 1.37 1.06 -0.76; Zr -0.34 -2.12 -1.92; O 1.65 -1.28 -2.10; Zr 0.12 2.37 -1.77; Zr 2.78 0.41 -2.28; Zr -2.91 0.76 -2.11; O -2.32 -1.24 -2.57; O 1.16 1.50 -3.29; O -1.65 -3.55 -1.17; O -1.64 2.28 -2.99; O 0.96 -3.69 -1.62"}, "saddle of the hop in the easiest direction": {"energy_over_the_lowest_site_eV": 0.907, "nearest_neighbours_A": "1 O at 2.04, 1 O at 2.25, 1 Zr at 2.82, 1 Zr at 2.83", "height_over_the_clean_slab's_outermost_atom_A": 0.85, "most_displaced_atom_of_the_slab": "O, by 0.20 Å", "adatom's_Bader_charge_e": 0.55, "adatom's_Hirshfeld_moment_muB": 0.29, "cell's_moment_muB": 1.0, "highest_filled_and_lowest_empty_level_at_the_sampled_k_points_from_the_vacuum_eV": {"r²SCAN+rVV10": [-4.69, -3.3], "HSE06+D3(BJ)": [-4.85, -3.05]}, "adatom's_rough_share_of_the_motion_along_the_path": 0.78, "atoms_around_the_adatom_A": "Al 0.00 0.00 0.00; O 0.12 0.81 -1.87; O -0.61 -1.47 -1.59; Zr -2.01 0.29 -1.96; Zr 1.38 -1.04 -2.24; O 0.25 3.30 -0.84; Zr 1.35 2.49 -2.27; O -3.12 -1.32 -1.34; O -2.55 2.34 -1.39; O 3.27 -1.46 -1.47; O 2.47 0.58 -2.97; Zr -1.93 -3.20 -1.74"}, "saddle of the hop in another direction": {"energy_over_the_lowest_site_eV": 1.055, "nearest_neighbours_A": "1 O at 1.86, 1 Zr at 2.92, 1 O at 2.96, 1 O at 3.21, 1 Zr at 3.37, 1 Zr at 3.42", "height_over_the_clean_slab's_outermost_atom_A": 1.24, "most_displaced_atom_of_the_slab": "O, by 0.42 Å", "adatom's_Bader_charge_e": 0.57, "adatom's_Hirshfeld_moment_muB": 0.37, "cell's_moment_muB": 1.0, "highest_filled_and_lowest_empty_level_at_the_sampled_k_points_from_the_vacuum_eV": {"r²SCAN+rVV10": [-3.99, -3.12], "HSE06+D3(BJ)": [-4.16, -2.77]}, "adatom's_rough_share_of_the_motion_along_the_path": 0.91, "atoms_around_the_adatom_A": "Al 0.00 0.00 0.00; O 0.19 -0.55 -1.77; Zr -1.22 1.32 -2.29; O -2.35 -0.41 -1.76; O 0.83 1.77 -2.55; Zr 2.03 -0.03 -2.69; Zr -1.29 -2.32 -2.15; O 0.25 -3.21 -1.26; O -1.82 3.33 -1.77"}, "other site 1": {"energy_over_the_lowest_site_eV": 0.154, "nearest_neighbours_A": "1 O at 1.84, 1 O at 2.08, 1 Zr at 2.88, 1 Zr at 2.93", "height_over_the_clean_slab's_outermost_atom_A": 0.87, "most_displaced_atom_of_the_slab": "O, by 0.19 Å", "adatom's_Bader_charge_e": 0.7, "adatom's_Hirshfeld_moment_muB": 0.3, "cell's_moment_muB": 1.0, "highest_filled_and_lowest_empty_level_at_the_sampled_k_points_from_the_vacuum_eV": {"r²SCAN+rVV10": [-3.97, -3.11]}, "atoms_around_the_adatom_A": "Al 0.00 0.00 0.00; O -0.31 -1.62 -0.83; O -0.69 0.78 -1.80; Zr -2.09 -0.86 -1.79; Zr 1.33 1.39 -2.21; O 1.71 -0.62 -2.81; Zr 0.71 -2.56 -2.35; O -3.13 1.08 -1.38; O 0.12 3.16 -2.00; O 3.30 0.98 -1.50; Zr -1.91 2.63 -2.03; O -1.05 -1.66 -3.33; O 2.54 -2.64 -1.32"}, "other site 2": {"energy_over_the_lowest_site_eV": 0.157, "nearest_neighbours_A": "1 O at 1.86, 1 O at 2.02, 1 Zr at 2.87, 1 O at 3.03, 1 Zr at 3.06", "height_over_the_clean_slab's_outermost_atom_A": 1.01, "most_displaced_atom_of_the_slab": "O, by 0.21 Å", "adatom's_Bader_charge_e": 0.81, "adatom's_Hirshfeld_moment_muB": 0.17, "cell's_moment_muB": 1.0, "highest_filled_and_lowest_empty_level_at_the_sampled_k_points_from_the_vacuum_eV": {"r²SCAN+rVV10": [-4.1, -3.24]}, "atoms_around_the_adatom_A": "Al 0.00 0.00 0.00; O 1.33 0.86 -0.98; O -1.27 0.02 -1.57; Zr -0.15 2.10 -1.94; O 1.31 -1.48 -2.29; Zr -0.73 -2.09 -2.11; Zr 2.52 0.18 -2.51; O 0.87 1.20 -3.50; Zr -3.22 0.44 -2.44"}, "stationary point that is probably a saddle": {"energy_over_the_lowest_site_eV": 0.755, "nearest_neighbours_A": "1 O at 1.80, 1 O at 2.03, 1 Zr at 2.84, 1 Zr at 2.91, 1 O at 3.24, 1 Zr at 3.29", "height_over_the_clean_slab's_outermost_atom_A": 0.81, "most_displaced_atom_of_the_slab": "O, by 1.02 Å, with its neighbours 1 Al at 1.80, 1 Zr at 1.95 Å", "adatom's_Bader_charge_e": 0.82, "adatom's_Hirshfeld_moment_muB": 0.27, "cell's_moment_muB": 1.0, "highest_filled_and_lowest_empty_level_at_the_sampled_k_points_from_the_vacuum_eV": {"r²SCAN+rVV10": [-3.86, -3.2]}, "atoms_around_the_adatom_A": "Al 0.00 0.00 0.00; O -0.74 -1.63 -0.21; O -0.47 0.27 -1.96; Zr 1.57 0.87 -2.19; Zr -1.88 -1.35 -1.77; O -2.91 0.52 -1.33; Zr -1.66 2.11 -1.91; O 0.37 2.67 -2.02; O 1.92 -1.16 -2.76; O 3.53 0.45 -1.46; O -0.75 -2.28 -3.20; Zr 1.04 -3.17 -2.42"}}, "clean_surface": {"band_edges_on_a_Γ_centred_2x2_mesh_from_the_vacuum_eV": {"r²SCAN+rVV10": [-6.85, -2.73], "HSE06+D3(BJ)": [-7.54, -2.34]}, "the_same_at_the_k_points_of_the_adatom's_runs,_which_can_miss_the_edges": {"r²SCAN+rVV10": [-6.85, -2.73], "HSE06+D3(BJ)": [-7.54, -2.34]}}, "free_atom": {"moment_muB": {"r²SCAN+rVV10": 1.0, "rev-vdW-DF2": 1.0, "PBEsol": 1.0, "HSE06+D3(BJ)": 1.0}}, "run_times": ["r²SCAN+rVV10 relaxation of a clean slab (108 atoms): 218 s on 16 vCPUs (AMD EPYC).", "search for sites and paths on the learned potential PET-MAD-S v1.6.0 (109 atoms): 2,259 s on 16 vCPUs (AMD EPYC).", "r²SCAN+rVV10 single points that steer the search in the DFT code, 27 runs (109 atoms): 72 to 703 s each on 16 vCPUs (AMD EPYC, AMD EPYC 9755, Intel Xeon, Intel Xeon 6975P-C).", "search for sites and paths on the learned potential PET-MAD-S v1.6.0, corrected to the DFT points so far, 11 runs (109 atoms): 3,216 to 15,740 s each on 16 vCPUs (AMD EPYC).", "r²SCAN+rVV10 points that settle a minimum, and its search for lower states, in the DFT code, 4 runs (109 atoms): 506 to 2,979 s each on 16 vCPUs (AMD EPYC, Intel Xeon, Intel Xeon Platinum 8259CL).", "r²SCAN+rVV10 points that settle a saddle, and its search for lower states, in the DFT code, 7 runs (109 atoms): 312 to 2,045 s each on 16 vCPUs (AMD EPYC, Intel Xeon).", "r²SCAN+rVV10 points that settle a minimum, and its search for lower states, in the DFT code, 3 runs (109 atoms): 43 to 145 s each on one H100.", "r²SCAN+rVV10 points that settle a saddle, and its search for lower states, in the DFT code, 3 runs (109 atoms): 60 to 92 s each on one H100.", "r²SCAN+rVV10 single points that steer the search in the DFT code, 2 runs (109 atoms): 16 to 17 s each on one H100.", "r²SCAN+rVV10 single point of a clean slab, with the search for lower states, in the DFT code (108 atoms): 150 s on 16 vCPUs (AMD EPYC).", "r²SCAN+rVV10 states of a free atom in the DFT code (1 atoms): 332 s on 8 vCPUs (AMD EPYC).", "r²SCAN+rVV10 single point of a clean slab, for its band edges, in the DFT code (108 atoms): 8 s on one H200.", "r²SCAN+rVV10 single points for the adatom's vibrations in the DFT code, 3 runs (109 atoms): 32 to 36 s each on one H100.", "rev-vdW-DF2 relaxation of a clean slab, 2 runs (108 atoms): 67 to 206 s each on 16 vCPUs (AMD EPYC).", "rev-vdW-DF2 single point of a clean slab, with the search for lower states, in the DFT code (108 atoms): 173 s on 16 vCPUs (AMD EPYC).", "rev-vdW-DF2 states of a free atom in the DFT code (1 atoms): 164 s on 8 vCPUs (AMD EPYC).", "rev-vdW-DF2 points that settle a saddle, and its search for lower states, in the DFT code, 3 runs (109 atoms): 49 to 78 s each on one H100.", "rev-vdW-DF2 points that settle a minimum, and its search for lower states, in the DFT code, 3 runs (109 atoms): 42 to 67 s each on one H100.", "PBEsol relaxation of a clean slab, 2 runs (108 atoms): 64 to 181 s each on 16 vCPUs (AMD EPYC).", "PBEsol single point of a clean slab, with the search for lower states, in the DFT code (108 atoms): 227 s on 16 vCPUs (Intel Xeon).", "PBEsol states of a free atom in the DFT code (1 atoms): 78 s on 8 vCPUs (AMD EPYC).", "PBEsol points that settle a saddle, and its search for lower states, in the DFT code, 3 runs (109 atoms): 42 to 51 s each on one H100.", "PBEsol points that settle a minimum, and its search for lower states, in the DFT code, 3 runs (109 atoms): 33 to 71 s each on one H100.", "HSE06+D3(BJ) single point of a clean slab, with the search for lower states, in the DFT code (108 atoms): 49 s on one H200.", "HSE06+D3(BJ) states of a free atom in the DFT code (1 atoms): 80 s on 8 vCPUs (AMD EPYC).", "HSE06+D3(BJ) single point of a clean slab, for its band edges, in the DFT code (108 atoms): 12 s on one H200.", "HSE06+D3(BJ) single points, with the search for lower states, in the DFT code (109 atoms): 165 s on one H100."]}